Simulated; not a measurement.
{"formula": "RbLiZnBr4", "space_group": "P2_1/m", "property": "Bader charges", "method": {"name": "r²SCAN+rVV10, with Bader's analysis of the density", "program": "our DFT code", "known_error": "In our tests on over 100 crystals, our DFT code's and VASP's mean charges of an element differed by 0.01 e in the median, and by about 0.3 e at most, in perchlorates, where our DFT code's match a calculation with all the electrons."}, "notes": ["Sites are numbered by element in the order of the structure's list, and are given only where an element's atoms differ by 0.05 e or more.", "A Bader charge is not an oxidation state: in a salt it's usually smaller, and in an alloy it also counts how the atoms share the space.", "Our own script averages the atoms' charges, and gives any maximum of the density on a bond between two like atoms of a non-metal or metalloid to those atoms.", "The remaining notes are on the crystal's structure and ground state.", "The gap of a halide in r²SCAN+rVV10 is typically 25 to 35% too narrow, by our tests."], "structure": {"cell": {"a": 6.363, "b": 7.482, "c": 9.094, "beta": 106.09}, "sites": [["Rb", "2e", 0.237, 0.25, 0.0771], ["Li", "2e", 0.3009, 0.25, 0.6518], ["Zn", "2e", 0.8141, 0.25, 0.6737], ["Br", "2e", 0.5092, 0.25, 0.4538], ["Br", "2e", 0.6464, 0.25, 0.8884], ["Br", "4f", 0.0644, 0.0018, 0.7203]], "relaxed_in": "r²SCAN+rVV10", "starting_structure": "a calculated one from the Alexandria database"}, "values": {"mean_charges_e": {"Rb": 0.86, "Li": 0.9, "Zn": 1.01, "Br": -0.69}, "charges_of_unlike_sites_e": {"Br1": -0.67, "Br2": -0.73, "Br3": -0.69}, "mean_basin_volumes_Å3": {"Rb": 29.2, "Li": 4.0, "Zn": 13.4, "Br": 40.3}}, "ground_state": {"method": "r²SCAN+rVV10", "program": "our DFT code", "energy_above_hull_meV_per_atom": 29, "magnetic_order": "none"}, "run_times": {"this_property": ["Our DFT code, r²SCAN+rVV10 single point with Bader charges (14 atoms, 90 k-points): 19 s on 16 vCPUs (Intel Xeon)."]}}